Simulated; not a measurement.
{"material": "Nb₂Se on InGaAs₂(110)", "family": "metallic compounds on III–V and II–VI semiconductors", "design": {"semiconductor": "InGaAs2", "face": "(110)", "contact": "Nb2Se"}, "name": "Nb₂Se on InGaAs₂(110)", "semiconductor": "InGaAs2", "semiconductor_face": "(110)", "contact": "Nb2Se", "contact_structure": "relaxed from COD 2106860", "contact_space_group": "C2/m", "spin": "none, so any magnetic order is left out", "terminating_element": null, "segregated_element": null, "method": "Periodic cells of alternating semiconductor and contact, each with two interfaces and its own orientation of the contact, which takes the strain. The learned potential PET-MAD chose each cell's endings and arrangement. Our DFT code then relaxed all but the semiconductor's middle in r²SCAN (PAW, 480 eV). A barrier joins r²SCAN's Fermi level to the bulk's HSE06 band edges through the electrostatic potential in that middle, with spin–orbit coupling in the valence edge. It and the interface energy are means of the cell's two interfaces. The interface energy is against the bulk semiconductor and the strained contact, whose strain energy is the learned potential's, at the chemical potentials given, which are in the middle of any range that is left free, and against the pure element for any added atoms. That with no reservoir has each cell at the potentials that favour it least, of those that the two crystals allow with the difference between the two mixed elements held as given. A relaxation has settled once its forces are under 0.12 eV/Å and the next step promises under 0.03 eV, or once they are under 0.35 eV/Å and two steps have gained under 0.03 eV.", "check_against_measurements": {"summary": "This method failed its comparison with measurements on such contacts. Against 47 published barriers of cleanly laid contacts on III–V crystals, nearly all pure metals and two on an antimony-covered face, it was 0.30 eV off (root mean square), and 0.19 eV too low on average. The difference between two contacts on one crystal was 0.22 eV off, which is worse than the 0.17 eV of predicting none, though the difference between two semiconductors under one metal did beat that. These compounds, the ordered alloys and interface energies are unchecked. So these values are this method's, and aren't known to be a real contact's.", "properties": {}}, "notes": ["arsenic's chemical potential is against its layers as r²SCAN relaxed them, which lie much further apart than in grey arsenic", "every interface is clean and at 0 K; the search lets the outer 3 to 4 Å of each crystal mix, which for a reactive metal can take up most or all of the contact, as that may be only 11 Å thick", "the search is short and can miss the lowest arrangement, and the barriers have no image lowering or band bending", "the k-mesh is shifted to leave out the zone's centre, so states at a band's very edge aren't sampled; a negative barrier means that the Fermi level lies in the band, and its size is rough", "VASP supplied the band edges' small steps from the k-mesh to the true extrema, and the spin–orbit shift", "the two mixed elements' chemical potentials differ as the energies of formation of InAs and GaAs do, or as nearly as the contact allows", "InGaAs₂ is an ordered crystal, which stands for the alloy with equal parts"], "caution": "Some of these results are doubtful; see the notes after them.", "electron_barrier_eV": 0.02, "hole_barrier_eV": 0.5, "hse06_band_gap_eV": 0.52, "interface_energy_J_per_m2": 0.53, "interface_energy_with_no_reservoir_J_per_m2": 1.17, "values_are": "means over the cells", "cells_without_a_result": 0, "barrier_standard_error_eV": 0.1, "barrier_standard_error_is": "from the 0.14 eV by which such a contact's cells usually scatter", "chemical_potentials_against_the_elements_eV": {"In": -0.36, "Ga": -0.49, "As": -0.36, "Nb": -0.47, "Se": -0.93}, "cells": [{"contact_face": "(001)", "contact_strains_percent": [4.7, -2.7], "area_angstrom2": 98.4, "formula": "As49Ga24In27Nb40Se33", "electron_barrier_eV": 0.11, "hole_barrier_eV": 0.41, "interface_energy_J_per_m2": 0.33, "rough_electron_barriers_at_the_semiconductors_upper_and_lower_faces_from_the_field_in_its_middle_eV": [0.04, 0.18], "k_mesh": [4, 2, 1], "largest_force_eV_per_angstrom": 0.213, "relaxation_settled": true, "thickest_mixed_layer_angstrom": 0.4, "contact_atoms": 73, "contact_atoms_over_3.6_angstrom_from_the_semiconductors": 54, "structure_from_the_learned_potential": {"lattice_angstrom": [[4.154, 5.92, 0.0], [-12.462, 5.92, 0.0], [1.679, 0.11, 42.212]], "species": ["Se", "Se", "Se", "Se", "Nb", "Nb", "Nb", "Nb", "Nb", "Nb", "Nb", "Nb", "Se", "Se", "Se", "Se", "Se", "Se", "Se", "Se", "As", "As", "In", "As", "As", "In", "In", "In", "Ga", "As", "Ga", "As", "Ga", "Ga", "As", "As", "As", "As", "As", "In", "As", "In", "In", "In", "Ga", "Ga", "Ga", "Ga", "As", "As", "As", "As", "As", "In", "As", "In", "As", "In", "As", "In", "Ga", "As", "Ga", "As", "Ga", "As", "Ga", "As", "As", "In", "As", "In", "As", "In", "As", "In", "Ga", "As", "Ga", "As", "Ga", "As", "Ga", "As", "As", "In", "As", "In", "As", "In", "As", "In", "Ga", "As", "Ga", "As", "Ga", "As", "Ga", "As", "As", "As", "As", "As", "In", "In", "In", "In", "Ga", "Ga", "Ga", "As", "Ga", "As", "As", "As", "In", "Se", "In", "In", "As", "Se", "Se", "Se", "Se", "Se", "Se", "Se", "Se", "Nb", "Nb", "Nb", "Nb", "Nb", "Nb", "Nb", "Nb", "Se", "Se", "Se", "Se", "Se", "Se", "Se", "Se", "Nb", "Nb", "Nb", "Nb", "Nb", "Nb", "Nb", "Nb", "Nb", "Nb", "Nb", "Nb", "Nb", "Nb", "Nb", "Nb", "Nb", "Nb", "Nb", "Nb", "Nb", "Nb", "Nb", "Nb", "Se", "Se", "Se", "Se"], "cartesian_positions_angstrom": [[1.535, 5.541, -18.999], [-7.791, 10.018, -18.927], [-1.589, 7.054, -18.855], [-4.681, 8.583, -18.816], [-3.336, 2.171, -18.759], [-0.264, 0.725, -18.766], [-6.472, 3.692, -18.717], [-9.617, 5.208, -18.719], [1.882, 6.28, -16.615], [-1.234, 7.998, -16.495], [-7.591, 10.795, -16.475], [-4.309, 9.636, -16.385], [-6.004, 4.581, -16.341], [-9.384, 6.058, -16.268], [-9.939, 9.681, -16.24], [0.006, 1.4, -16.22], [-2.972, 2.844, -16.183], [-6.565, 8.418, -15.836], [-0.43, 5.544, -15.656], [-3.32, 7.439, -15.232], [-8.061, 10.698, -13.584], [-8.27, 4.481, -13.556], [-10.186, 9.229, -13.602], [-4.337, 4.668, -13.47], [-0.065, 4.573, -13.424], [-2.295, 3.172, -13.291], [-6.207, 8.92, -13.244], [-2.113, 8.851, -13.175], [-8.339, 5.924, -11.568], [-10.324, 7.436, -11.622], [-8.196, 11.935, -11.512], [-2.06, 1.333, -11.471], [-0.016, 5.951, -11.337], [-4.212, 5.74, -11.304], [-6.235, 7.18, -11.358], [-2.14, 7.14, -11.269], [-8.348, 4.584, -9.411], [-8.259, 10.562, -9.406], [0.026, 4.516, -9.335], [-10.301, 8.914, -9.43], [-4.18, 4.485, -9.218], [-6.246, 8.88, -9.354], [-2.077, 2.935, -9.352], [-2.144, 8.874, -9.296], [-8.319, 5.911, -7.295], [-8.281, 11.852, -7.28], [0.005, 5.912, -7.266], [-4.168, 5.927, -7.228], [-10.364, 7.322, -7.319], [-6.244, 7.287, -7.269], [-2.066, 1.349, -7.273], [-2.087, 7.264, -7.241], [-8.308, 4.557, -5.193], [-6.231, 8.88, -5.193], [-4.154, 4.557, -5.193], [-6.231, 2.96, -5.193], [-8.308, 10.478, -5.193], [-10.385, 8.88, -5.193], [0.0, 4.557, -5.193], [-2.077, 2.96, -5.193], [-8.308, 5.92, -3.116], [-6.231, 7.283, -3.116], [-4.154, 5.92, -3.116], [-2.077, 7.283, -3.116], [-12.462, 5.92, -3.116], [-10.385, 7.283, -3.116], [0.0, 5.92, -3.116], [-2.077, 1.363, -3.116], [-8.308, 4.557, -1.038], [-6.231, 8.88, -1.038], [-4.154, 4.557, -1.038], [-6.231, 2.96, -1.038], [-8.308, 10.478, -1.038], [-10.385, 8.88, -1.038], [0.0, 4.557, -1.038], [-2.077, 2.96, -1.038], [-8.308, 5.92, 1.038], [-6.231, 7.283, 1.038], [-4.154, 5.92, 1.038], [-2.077, 7.283, 1.038], [-12.462, 5.92, 1.038], [-10.385, 7.283, 1.038], [0.0, 5.92, 1.038], [-2.077, 1.363, 1.038], [-8.308, 4.557, 3.116], [-6.231, 8.88, 3.116], [-4.154, 4.557, 3.116], [-2.077, 8.88, 3.116], [-8.308, 10.478, 3.116], [-10.385, 8.88, 3.116], [0.0, 4.557, 3.116], [-2.077, 2.96, 3.116], [-8.308, 5.92, 5.193], [-6.231, 7.283, 5.193], [-4.154, 5.92, 5.193], [-2.077, 7.283, 5.193], [-12.462, 5.92, 5.193], [-10.385, 7.283, 5.193], [0.0, 5.92, 5.193], [-2.077, 1.363, 5.193], [-8.291, 10.475, 7.201], [-0.046, 4.522, 7.24], [-4.158, 4.477, 7.208], [-8.275, 4.558, 7.295], [-10.379, 8.923, 7.24], [-6.198, 8.89, 7.274], [-2.104, 8.762, 7.399], [-2.101, 2.845, 7.393], [0.024, 6.264, 8.943], [3.963, 5.98, 9.175], [-4.082, 5.852, 9.229], [-10.46, 7.259, 9.281], [-8.347, 5.925, 9.38], [-6.194, 7.228, 9.33], [-2.055, 7.301, 9.68], [-2.126, 1.494, 9.691], [-5.379, 4.09, 11.054], [-8.155, 10.477, 11.118], [-5.873, 8.916, 11.291], [-10.055, 8.694, 11.385], [-8.02, 4.688, 11.469], [-2.366, 4.908, 13.096], [-5.51, 6.466, 13.229], [0.817, 3.6, 13.322], [-8.546, 7.958, 13.462], [0.302, 7.681, 13.945], [3.386, 6.308, 13.984], [-2.75, 9.055, 14.022], [-6.046, 10.66, 14.059], [-7.747, 5.561, 14.142], [-4.533, 4.236, 14.215], [-1.561, 2.832, 14.233], [-10.877, 7.213, 14.356], [-3.51, 2.554, 16.455], [-6.621, 4.005, 16.472], [-0.378, 1.062, 16.525], [-9.758, 5.503, 16.521], [-7.375, 6.547, 16.585], [-4.26, 5.121, 16.611], [-1.147, 3.646, 16.624], [-10.481, 8.092, 16.688], [-7.931, 10.289, 17.043], [1.423, 5.87, 17.016], [-1.684, 7.338, 17.026], [-4.807, 8.809, 17.021], [-8.673, 7.994, 18.618], [0.64, 3.576, 18.614], [-2.475, 5.052, 18.605], [-5.584, 6.522, 18.602], [-11.184, 6.448, 18.839], [-1.849, 2.026, 18.828], [-4.956, 3.502, 18.83], [-8.055, 4.971, 18.835], [-6.325, 9.521, 19.022], [3.001, 5.09, 19.025], [-0.11, 6.576, 19.022], [-3.218, 8.048, 19.02], [-10.283, 8.669, 20.916], [-0.945, 4.229, 20.92], [-4.05, 5.708, 20.937], [-7.156, 7.186, 20.936], [-9.573, 5.818, 21.107], [-0.247, 1.39, 21.104], [-3.356, 2.856, 21.117], [-6.472, 4.339, 21.125], [-7.906, 10.171, 21.324], [1.402, 5.758, 21.32], [-1.696, 7.237, 21.352], [-4.781, 8.705, 21.356], [-8.714, 7.893, 22.918], [0.648, 3.45, 22.921], [-2.454, 4.925, 22.916], [-5.581, 6.425, 22.93]]}, "structure_relaxed_in_r2scan": {"lattice_angstrom": [[4.154, 5.92, 0.0], [-12.462, 5.92, 0.0], [1.707, 0.219, 42.185]], "species": ["Se", "Se", "Se", "Se", "Nb", "Nb", "Nb", "Nb", "Nb", "Nb", "Nb", "Nb", "Se", "Se", "Se", "Se", "Se", "Se", "Se", "Se", "As", "As", "In", "As", "As", "In", "In", "In", "Ga", "As", "Ga", "As", "Ga", "Ga", "As", "As", "As", "As", "As", "In", "As", "In", "In", "In", "Ga", "Ga", "Ga", "Ga", "As", "As", "As", "As", "As", "In", "As", "In", "As", "In", "As", "In", "Ga", "As", "Ga", "As", "Ga", "As", "Ga", "As", "As", "In", "As", "In", "As", "In", "As", "In", "Ga", "As", "Ga", "As", "Ga", "As", "Ga", "As", "As", "In", "As", "In", "As", "In", "As", "In", "Ga", "As", "Ga", "As", "Ga", "As", "Ga", "As", "As", "As", "As", "As", "In", "In", "In", "In", "Ga", "Ga", "Ga", "As", "Ga", "As", "As", "As", "In", "Se", "In", "In", "As", "Se", "Se", "Se", "Se", "Se", "Se", "Se", "Se", "Nb", "Nb", "Nb", "Nb", "Nb", "Nb", "Nb", "Nb", "Se", "Se", "Se", "Se", "Se", "Se", "Se", "Se", "Nb", "Nb", "Nb", "Nb", "Nb", "Nb", "Nb", "Nb", "Nb", "Nb", "Nb", "Nb", "Nb", "Nb", "Nb", "Nb", "Nb", "Nb", "Nb", "Nb", "Nb", "Nb", "Nb", "Nb", "Se", "Se", "Se", "Se"], "cartesian_positions_angstrom": [[1.5, 5.427, -18.994], [-7.808, 9.912, -18.94], [-1.604, 6.964, -18.869], [-4.696, 8.487, -18.849], [-3.343, 2.068, -18.726], [-0.292, 0.627, -18.763], [-6.486, 3.622, -18.731], [-9.632, 5.122, -18.733], [1.86, 6.231, -16.622], [-1.242, 7.981, -16.502], [-7.541, 10.736, -16.499], [-4.326, 9.617, -16.385], [-6.017, 4.552, -16.373], [-9.364, 6.026, -16.294], [-9.91, 9.61, -16.265], [-0.01, 1.319, -16.229], [-2.976, 2.783, -16.136], [-6.543, 8.354, -15.842], [-0.461, 5.46, -15.702], [-3.287, 7.431, -15.195], [-8.044, 10.73, -13.561], [-8.28, 4.527, -13.526], [-10.158, 9.254, -13.606], [-4.358, 4.72, -13.477], [-0.056, 4.577, -13.441], [-2.315, 3.228, -13.282], [-6.19, 8.934, -13.243], [-2.122, 8.89, -13.152], [-8.346, 5.935, -11.524], [-10.323, 7.464, -11.608], [-8.185, 11.955, -11.489], [-2.056, 1.358, -11.483], [-0.019, 5.986, -11.35], [-4.218, 5.76, -11.299], [-6.243, 7.195, -11.342], [-2.145, 7.162, -11.256], [-8.347, 4.595, -9.388], [-8.26, 10.582, -9.395], [0.026, 4.534, -9.35], [-10.304, 8.931, -9.422], [-4.177, 4.494, -9.217], [-6.249, 8.892, -9.348], [-2.075, 2.945, -9.361], [-2.14, 8.882, -9.288], [-8.321, 5.918, -7.284], [-8.282, 11.859, -7.273], [0.001, 5.918, -7.273], [-4.173, 5.928, -7.228], [-10.366, 7.328, -7.315], [-6.246, 7.291, -7.266], [-2.066, 1.357, -7.276], [-2.092, 7.266, -7.238], [-8.308, 4.557, -5.193], [-6.231, 8.88, -5.193], [-4.154, 4.557, -5.193], [-6.231, 2.96, -5.193], [-8.308, 10.478, -5.193], [-10.385, 8.88, -5.193], [0.0, 4.557, -5.193], [-2.077, 2.96, -5.193], [-8.308, 5.92, -3.116], [-6.231, 7.283, -3.116], [-4.154, 5.92, -3.116], [-2.077, 7.283, -3.116], [-12.462, 5.92, -3.116], [-10.385, 7.283, -3.116], [0.0, 5.92, -3.116], [-2.077, 1.363, -3.116], [-8.308, 4.557, -1.038], [-6.231, 8.88, -1.038], [-4.154, 4.557, -1.038], [-6.231, 2.96, -1.038], [-8.308, 10.478, -1.038], [-10.385, 8.88, -1.038], [0.0, 4.557, -1.038], [-2.077, 2.96, -1.038], [-8.308, 5.92, 1.038], [-6.231, 7.283, 1.038], [-4.154, 5.92, 1.038], [-2.077, 7.283, 1.038], [-12.462, 5.92, 1.038], [-10.385, 7.283, 1.038], [0.0, 5.92, 1.038], [-2.077, 1.363, 1.038], [-8.308, 4.557, 3.116], [-6.231, 8.88, 3.116], [-4.154, 4.557, 3.116], [-2.077, 8.88, 3.116], [-8.308, 10.478, 3.116], [-10.385, 8.88, 3.116], [0.0, 4.557, 3.116], [-2.077, 2.96, 3.116], [-8.308, 5.92, 5.193], [-6.231, 7.283, 5.193], [-4.154, 5.92, 5.193], [-2.077, 7.283, 5.193], [-12.462, 5.92, 5.193], [-10.385, 7.283, 5.193], [0.0, 5.92, 5.193], [-2.077, 1.363, 5.193], [-8.286, 10.481, 7.203], [-0.04, 4.528, 7.244], [-4.156, 4.491, 7.185], [-8.279, 4.567, 7.297], [-10.373, 8.919, 7.251], [-6.199, 8.886, 7.278], [-2.097, 8.781, 7.38], [-2.105, 2.86, 7.383], [0.035, 6.29, 8.937], [3.977, 5.998, 9.171], [-4.103, 5.821, 9.262], [-10.47, 7.284, 9.306], [-8.368, 5.928, 9.384], [-6.213, 7.224, 9.328], [-2.051, 7.321, 9.676], [-2.116, 1.513, 9.679], [-5.49, 4.051, 10.922], [-8.16, 10.479, 11.096], [-5.9, 8.874, 11.332], [-10.082, 8.73, 11.425], [-8.066, 4.674, 11.469], [-2.388, 4.845, 13.141], [-5.492, 6.383, 13.2], [0.837, 3.585, 13.422], [-8.536, 7.903, 13.442], [0.301, 7.653, 13.991], [3.405, 6.244, 14.008], [-2.771, 9.025, 14.029], [-6.028, 10.567, 14.082], [-7.77, 5.523, 14.154], [-4.574, 4.196, 14.266], [-1.536, 2.741, 14.27], [-10.846, 7.127, 14.367], [-3.476, 2.529, 16.49], [-6.617, 4.0, 16.489], [-0.374, 1.048, 16.536], [-9.743, 5.483, 16.517], [-7.362, 6.554, 16.609], [-4.248, 5.108, 16.64], [-1.119, 3.645, 16.648], [-10.465, 8.073, 16.699], [-7.922, 10.271, 17.045], [1.429, 5.843, 17.019], [-1.68, 7.32, 17.02], [-4.8, 8.774, 17.024], [-8.666, 7.965, 18.647], [0.649, 3.549, 18.649], [-2.468, 5.026, 18.639], [-5.586, 6.496, 18.63], [-11.174, 6.449, 18.851], [-1.828, 2.025, 18.844], [-4.945, 3.5, 18.84], [-8.052, 4.969, 18.843], [-6.307, 9.519, 19.018], [3.026, 5.089, 19.023], [-0.088, 6.577, 19.009], [-3.197, 8.047, 19.014], [-10.291, 8.653, 20.911], [-0.933, 4.221, 20.91], [-4.041, 5.698, 20.918], [-7.168, 7.175, 20.92], [-9.572, 5.818, 21.072], [-0.244, 1.38, 21.084], [-3.342, 2.852, 21.094], [-6.461, 4.336, 21.086], [-7.901, 10.193, 21.272], [1.415, 5.783, 21.276], [-1.673, 7.273, 21.301], [-4.765, 8.73, 21.292], [-8.702, 7.913, 22.911], [0.661, 3.469, 22.916], [-2.431, 4.948, 22.891], [-5.559, 6.455, 22.901]]}}, {"contact_face": "(100)", "contact_strains_percent": [3.3, -1.1], "area_angstrom2": 98.4, "formula": "As51Ga24In27Nb54Se30", "electron_barrier_eV": -0.07, "hole_barrier_eV": 0.59, "interface_energy_J_per_m2": 0.73, "rough_electron_barriers_at_the_semiconductors_upper_and_lower_faces_from_the_field_in_its_middle_eV": [-0.16, 0.01], "k_mesh": [4, 4, 1], "largest_force_eV_per_angstrom": 0.118, "relaxation_settled": true, "thickest_mixed_layer_angstrom": 0.0, "contact_atoms": 84, "contact_atoms_over_3.6_angstrom_from_the_semiconductors": 62, "structure_from_the_learned_potential": {"lattice_angstrom": [[8.308, 5.92, 0.0], [-8.308, 5.92, 0.0], [-2.556, -3.671, 43.799]], "species": ["Nb", "Nb", "Nb", "Nb", "Nb", "Nb", "Nb", "Nb", "Nb", "Nb", "Nb", "Nb", "Se", "Se", "Se", "Nb", "Nb", "Nb", "Nb", "Se", "Nb", "Se", "Se", "Nb", "As", "As", "As", "In", "As", "In", "In", "In", "Ga", "Ga", "As", "Ga", "As", "As", "Ga", "As", "As", "As", "As", "As", "In", "In", "In", "In", "Ga", "Ga", "Ga", "Ga", "As", "As", "As", "As", "As", "In", "As", "In", "As", "In", "As", "In", "Ga", "As", "Ga", "As", "Ga", "As", "Ga", "As", "As", "In", "As", "In", "As", "In", "As", "In", "Ga", "As", "Ga", "As", "Ga", "As", "Ga", "As", "As", "In", "As", "In", "As", "In", "As", "In", "Ga", "As", "Ga", "As", "Ga", "As", "Ga", "As", "As", "As", "As", "As", "In", "In", "In", "In", "Ga", "Ga", "Ga", "Ga", "As", "As", "As", "As", "In", "In", "In", "As", "As", "As", "Nb", "Se", "Se", "Se", "Nb", "Nb", "Nb", "Nb", "Se", "Nb", "Se", "Se", "Se", "Se", "Nb", "Nb", "Se", "Nb", "Nb", "Nb", "Nb", "Se", "Se", "Se", "Nb", "Nb", "Nb", "Nb", "Nb", "Nb", "Nb", "Nb", "Nb", "Nb", "Nb", "Nb", "Se", "Se", "Se", "Nb", "Nb", "Nb", "Nb", "Nb", "Nb", "Se", "Se", "Se", "Se", "Se", "Se", "Nb", "Nb", "Nb", "Nb", "Nb", "Nb", "Se", "Se", "Se"], "cartesian_positions_angstrom": [[-1.0, 3.712, -18.86], [1.781, 1.725, -18.844], [-3.789, 5.689, -18.829], [7.278, 6.624, -18.514], [4.505, 8.643, -18.511], [1.74, 10.597, -18.49], [1.746, 7.674, -18.287], [4.516, 5.674, -18.255], [-1.026, 9.615, -18.205], [-1.022, 6.636, -17.868], [1.733, 4.672, -17.86], [-3.803, 8.628, -17.806], [-2.418, 4.633, -16.804], [0.353, 2.638, -16.793], [-5.228, 6.586, -16.779], [-2.188, 2.015, -16.416], [-7.782, 5.901, -16.278], [-4.962, 3.989, -16.182], [3.302, 6.957, -16.093], [0.784, 6.307, -15.992], [0.57, 8.952, -15.949], [3.505, 4.267, -15.9], [-2.002, 8.177, -15.898], [6.15, 4.952, -15.822], [5.137, 6.798, -14.341], [-0.09, 10.66, -13.944], [-4.084, 4.662, -13.577], [2.35, 8.725, -13.6], [0.114, 4.602, -13.489], [-2.003, 3.086, -13.199], [-2.667, 9.512, -13.179], [2.544, 3.696, -12.918], [0.032, 11.867, -11.539], [-0.05, 5.965, -11.473], [-6.2, 7.337, -11.578], [-4.15, 5.985, -11.483], [-2.112, 7.421, -11.558], [2.092, 7.264, -11.451], [4.084, 5.737, -11.334], [6.202, 7.17, -11.314], [0.029, 10.477, -9.442], [-4.114, 4.589, -9.399], [-0.007, 4.609, -9.363], [4.126, 4.501, -9.224], [2.126, 8.909, -9.381], [2.025, 2.916, -9.363], [-2.068, 8.875, -9.364], [-2.052, 2.969, -9.292], [0.008, 11.815, -7.301], [-4.145, 5.917, -7.288], [0.007, 5.923, -7.264], [4.137, 5.94, -7.229], [2.077, 7.31, -7.29], [-6.241, 7.268, -7.274], [-2.064, 7.288, -7.278], [6.239, 7.266, -7.249], [-4.154, 4.557, -5.193], [2.077, 8.88, -5.193], [0.0, 10.478, -5.193], [-2.077, 8.88, -5.193], [0.0, 4.557, -5.193], [-2.077, 2.96, -5.193], [4.154, 4.557, -5.193], [2.077, 2.96, -5.193], [-4.154, 5.92, -3.116], [2.077, 7.283, -3.116], [-8.308, 5.92, -3.116], [-2.077, 7.283, -3.116], [0.0, 5.92, -3.116], [6.231, 7.283, -3.116], [4.154, 5.92, -3.116], [-6.231, 7.283, -3.116], [-4.154, 4.557, -1.038], [2.077, 8.88, -1.038], [0.0, 10.478, -1.038], [-2.077, 8.88, -1.038], [0.0, 4.557, -1.038], [-2.077, 2.96, -1.038], [4.154, 4.557, -1.038], [2.077, 2.96, -1.038], [-4.154, 5.92, 1.038], [2.077, 7.283, 1.038], [-8.308, 5.92, 1.038], [-2.077, 7.283, 1.038], [0.0, 5.92, 1.038], [6.231, 7.283, 1.038], [4.154, 5.92, 1.038], [-6.231, 7.283, 1.038], [-4.154, 4.557, 3.116], [2.077, 8.88, 3.116], [0.0, 10.478, 3.116], [-2.077, 8.88, 3.116], [0.0, 4.557, 3.116], [-2.077, 2.96, 3.116], [4.154, 4.557, 3.116], [2.077, 2.96, 3.116], [-4.154, 5.92, 5.193], [2.077, 7.283, 5.193], [-8.308, 5.92, 5.193], [-2.077, 7.283, 5.193], [0.0, 5.92, 5.193], [6.231, 7.283, 5.193], [4.154, 5.92, 5.193], [-6.231, 7.283, 5.193], [4.14, 4.517, 7.177], [0.035, 10.472, 7.246], [-4.156, 4.512, 7.263], [-0.048, 4.589, 7.32], [2.014, 3.0, 7.256], [-2.038, 8.893, 7.269], [-2.062, 2.914, 7.312], [2.064, 8.798, 7.318], [4.115, 5.914, 9.152], [-4.071, 6.043, 9.188], [-0.068, 6.014, 9.347], [0.162, 11.548, 9.461], [-6.26, 7.264, 9.34], [6.274, 7.077, 9.373], [-2.088, 7.48, 9.535], [2.053, 7.328, 9.522], [3.747, 4.241, 11.117], [1.387, 9.59, 11.069], [-2.59, 2.77, 11.314], [-4.277, 5.058, 11.443], [-0.463, 4.541, 11.584], [2.166, 2.164, 11.679], [-2.004, 6.794, 12.122], [2.827, 6.086, 12.897], [0.011, 8.168, 12.938], [-3.245, 8.561, 13.446], [0.327, 2.737, 13.478], [-4.975, 6.562, 13.509], [-2.453, 4.519, 13.564], [0.376, 5.693, 13.79], [-7.514, 6.122, 13.899], [2.82, 3.764, 13.964], [-2.101, 1.944, 14.009], [-4.906, 4.05, 14.251], [4.047, 5.003, 16.058], [1.27, 6.974, 16.051], [-1.334, 6.276, 16.048], [-4.02, 8.254, 16.065], [-1.426, 8.952, 16.104], [-6.757, 7.308, 16.136], [-1.255, 3.376, 16.179], [1.458, 4.342, 16.19], [-4.018, 5.308, 16.308], [4.554, 8.617, 16.997], [1.747, 10.635, 16.982], [7.32, 6.664, 16.94], [0.36, 8.574, 17.981], [5.89, 4.631, 17.97], [3.103, 6.597, 17.966], [0.295, 5.615, 18.364], [-2.445, 7.561, 18.343], [3.117, 3.617, 18.371], [-2.408, 4.632, 18.608], [-5.197, 6.63, 18.607], [0.336, 2.652, 18.59], [5.904, 7.573, 18.978], [3.11, 9.572, 18.98], [0.334, 11.554, 18.982], [1.69, 7.514, 19.97], [-1.083, 9.497, 19.956], [4.456, 5.547, 19.959], [-0.864, 6.866, 20.739], [-3.622, 8.836, 20.739], [1.913, 4.89, 20.748], [-0.842, 3.914, 20.802], [-3.616, 5.887, 20.812], [1.928, 1.94, 20.803], [-3.402, 3.236, 20.915], [-6.173, 5.215, 20.923], [-0.627, 1.272, 20.925], [0.181, 8.335, 23.0], [-2.583, 10.305, 22.997], [2.952, 6.369, 22.998], [-2.387, 7.649, 23.108], [3.157, 3.711, 23.097], [0.383, 5.685, 23.115], [-2.388, 4.699, 23.17], [-5.148, 6.664, 23.196], [0.401, 2.72, 23.163], [-4.922, 4.051, 23.968], [-7.683, 6.012, 23.961], [-2.146, 2.069, 23.933]]}, "structure_relaxed_in_r2scan": {"lattice_angstrom": [[8.308, 5.92, 0.0], [-8.308, 5.92, 0.0], [-2.646, -3.757, 43.742]], "species": ["Nb", "Nb", "Nb", "Nb", "Nb", "Nb", "Nb", "Nb", "Nb", "Nb", "Nb", "Nb", "Se", "Se", "Se", "Nb", "Nb", "Nb", "Nb", "Se", "Nb", "Se", "Se", "Nb", "As", "As", "As", "In", "As", "In", "In", "In", "Ga", "Ga", "As", "Ga", "As", "As", "Ga", "As", "As", "As", "As", "As", "In", "In", "In", "In", "Ga", "Ga", "Ga", "Ga", "As", "As", "As", "As", "As", "In", "As", "In", "As", "In", "As", "In", "Ga", "As", "Ga", "As", "Ga", "As", "Ga", "As", "As", "In", "As", "In", "As", "In", "As", "In", "Ga", "As", "Ga", "As", "Ga", "As", "Ga", "As", "As", "In", "As", "In", "As", "In", "As", "In", "Ga", "As", "Ga", "As", "Ga", "As", "Ga", "As", "As", "As", "As", "As", "In", "In", "In", "In", "Ga", "Ga", "Ga", "Ga", "As", "As", "As", "As", "In", "In", "In", "As", "As", "As", "Nb", "Se", "Se", "Se", "Nb", "Nb", "Nb", "Nb", "Se", "Nb", "Se", "Se", "Se", "Se", "Nb", "Nb", "Se", "Nb", "Nb", "Nb", "Nb", "Se", "Se", "Se", "Nb", "Nb", "Nb", "Nb", "Nb", "Nb", "Nb", "Nb", "Nb", "Nb", "Nb", "Nb", "Se", "Se", "Se", "Nb", "Nb", "Nb", "Nb", "Nb", "Nb", "Se", "Se", "Se", "Se", "Se", "Se", "Nb", "Nb", "Nb", "Nb", "Nb", "Nb", "Se", "Se", "Se"], "cartesian_positions_angstrom": [[-0.964, 3.722, -18.812], [1.788, 1.756, -18.808], [-3.76, 5.708, -18.802], [7.304, 6.621, -18.432], [4.519, 8.645, -18.449], [1.763, 10.6, -18.424], [1.775, 7.684, -18.247], [4.548, 5.694, -18.228], [-0.983, 9.624, -18.187], [-1.019, 6.614, -17.868], [1.739, 4.652, -17.849], [-3.799, 8.606, -17.796], [-2.412, 4.629, -16.787], [0.362, 2.65, -16.754], [-5.222, 6.595, -16.752], [-2.174, 2.019, -16.374], [-7.77, 5.928, -16.282], [-4.957, 3.971, -16.23], [3.292, 6.9, -16.091], [0.767, 6.292, -15.972], [0.561, 8.916, -15.929], [3.514, 4.227, -15.884], [-1.991, 8.162, -15.912], [6.104, 4.922, -15.821], [5.108, 6.794, -14.312], [-0.068, 10.654, -13.968], [-4.059, 4.678, -13.599], [2.414, 8.701, -13.636], [0.122, 4.598, -13.488], [-1.99, 3.066, -13.254], [-2.577, 9.407, -13.254], [2.569, 3.824, -12.832], [0.026, 11.88, -11.577], [-0.06, 5.947, -11.479], [-6.199, 7.359, -11.615], [-4.183, 5.951, -11.485], [-2.123, 7.377, -11.542], [2.04, 7.313, -11.45], [4.02, 5.798, -11.329], [6.177, 7.164, -11.319], [0.016, 10.498, -9.443], [-4.129, 4.583, -9.385], [-0.011, 4.592, -9.358], [4.116, 4.502, -9.232], [2.099, 8.919, -9.37], [2.023, 2.899, -9.381], [-2.069, 8.876, -9.38], [-2.065, 2.957, -9.296], [-0.003, 11.818, -7.303], [-4.142, 5.918, -7.289], [0.001, 5.915, -7.27], [4.134, 5.93, -7.238], [2.071, 7.303, -7.289], [-6.243, 7.264, -7.276], [-2.065, 7.293, -7.282], [6.227, 7.263, -7.242], [-4.154, 4.557, -5.193], [2.077, 8.88, -5.193], [0.0, 10.478, -5.193], [-2.077, 8.88, -5.193], [0.0, 4.557, -5.193], [-2.077, 2.96, -5.193], [4.154, 4.557, -5.193], [2.077, 2.96, -5.193], [-4.154, 5.92, -3.116], [2.077, 7.283, -3.116], [-8.308, 5.92, -3.116], [-2.077, 7.283, -3.116], [0.0, 5.92, -3.116], [6.231, 7.283, -3.116], [4.154, 5.92, -3.116], [-6.231, 7.283, -3.116], [-4.154, 4.557, -1.038], [2.077, 8.88, -1.038], [0.0, 10.478, -1.038], [-2.077, 8.88, -1.038], [0.0, 4.557, -1.038], [-2.077, 2.96, -1.038], [4.154, 4.557, -1.038], [2.077, 2.96, -1.038], [-4.154, 5.92, 1.038], [2.077, 7.283, 1.038], [-8.308, 5.92, 1.038], [-2.077, 7.283, 1.038], [0.0, 5.92, 1.038], [6.231, 7.283, 1.038], [4.154, 5.92, 1.038], [-6.231, 7.283, 1.038], [-4.154, 4.557, 3.116], [2.077, 8.88, 3.116], [0.0, 10.478, 3.116], [-2.077, 8.88, 3.116], [0.0, 4.557, 3.116], [-2.077, 2.96, 3.116], [4.154, 4.557, 3.116], [2.077, 2.96, 3.116], [-4.154, 5.92, 5.193], [2.077, 7.283, 5.193], [-8.308, 5.92, 5.193], [-2.077, 7.283, 5.193], [0.0, 5.92, 5.193], [6.231, 7.283, 5.193], [4.154, 5.92, 5.193], [-6.231, 7.283, 5.193], [4.157, 4.53, 7.172], [0.03, 10.487, 7.233], [-4.15, 4.508, 7.254], [-0.03, 4.579, 7.299], [2.039, 2.999, 7.27], [-2.035, 8.892, 7.288], [-2.053, 2.903, 7.33], [2.058, 8.812, 7.31], [4.154, 5.932, 9.168], [-4.015, 6.029, 9.198], [-0.04, 6.012, 9.341], [0.22, 11.535, 9.477], [-6.209, 7.273, 9.354], [6.322, 7.095, 9.404], [-2.047, 7.456, 9.517], [2.08, 7.354, 9.499], [3.701, 4.314, 11.132], [1.358, 9.546, 11.061], [-2.549, 2.824, 11.322], [-4.322, 5.006, 11.436], [-0.406, 4.584, 11.56], [2.235, 2.16, 11.724], [-2.017, 6.786, 12.184], [2.875, 6.148, 12.91], [0.028, 8.211, 12.952], [-3.225, 8.622, 13.427], [0.358, 2.779, 13.424], [-4.865, 6.586, 13.542], [-2.398, 4.578, 13.58], [0.368, 5.701, 13.824], [-7.45, 6.154, 13.915], [2.828, 3.83, 13.989], [-2.043, 1.966, 14.022], [-4.845, 4.081, 14.262], [4.029, 5.039, 16.07], [1.269, 7.01, 16.045], [-1.324, 6.353, 16.052], [-4.016, 8.304, 16.062], [-1.428, 8.998, 16.102], [-6.739, 7.327, 16.192], [-1.247, 3.412, 16.216], [1.449, 4.382, 16.185], [-4.017, 5.342, 16.326], [4.557, 8.64, 16.998], [1.755, 10.656, 16.978], [7.331, 6.693, 16.934], [0.36, 8.614, 17.995], [5.877, 4.674, 17.979], [3.102, 6.628, 17.983], [0.279, 5.622, 18.37], [-2.47, 7.57, 18.336], [3.095, 3.612, 18.376], [-2.413, 4.659, 18.572], [-5.2, 6.647, 18.588], [0.332, 2.672, 18.547], [5.878, 7.562, 18.971], [3.093, 9.556, 18.971], [0.306, 11.541, 18.964], [1.661, 7.515, 19.979], [-1.114, 9.494, 19.964], [4.427, 5.541, 19.979], [-0.888, 6.851, 20.71], [-3.65, 8.82, 20.723], [1.884, 4.873, 20.722], [-0.853, 3.921, 20.755], [-3.635, 5.885, 20.767], [1.914, 1.944, 20.771], [-3.4, 3.254, 20.9], [-6.179, 5.239, 20.908], [-0.624, 1.294, 20.905], [0.095, 8.235, 23.001], [-2.672, 10.195, 23.003], [2.875, 6.27, 22.999], [-2.452, 7.56, 23.12], [3.091, 3.624, 23.121], [0.323, 5.608, 23.117], [-2.44, 4.654, 23.158], [-5.2, 6.616, 23.175], [0.344, 2.674, 23.151], [-4.981, 3.986, 23.923], [-7.737, 5.939, 23.926], [-2.199, 2.002, 23.896]]}}], "notes_on_the_results": {"notes": ["at electron barriers under 0.17 eV the Fermi level is inside r²SCAN's own conduction band, whose electrons may hold the barrier up", "the search could add or remove atoms at the chemical potentials given, as if from a reservoir, and the interface energy includes what that gained; had the two crystals been their only source, with pure elements left over or the alloy's proportions shifted, the same cells would give 1.17 J/m², or less if those elements reacted in turn", "the calculated gap is 0.2 to 0.4 eV narrower than the measured one"]}, "run_times": ["structure search with the learned potential PET-MAD, 2 runs (173 to 186 atoms): 525 to 799 s each on 16 vCPUs (AMD EPYC, Intel Xeon).", "r²SCAN relaxation in our DFT code, 2 runs (173 to 186 atoms): 295 to 358 s each on 60 vCPUs (AMD EPYC, Intel Xeon).", "r²SCAN single point in our DFT code (173 atoms): 339 s on 60 vCPUs (AMD EPYC).", "r²SCAN single point in our DFT code (186 atoms): 284 s on 60 vCPUs (AMD EPYC)."]}